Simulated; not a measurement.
{"formula": "Ba3Ta2S8", "space_group": "P2/m", "property": "electronic permittivity and Born charges", "method": {"name": "HSE06 perturbation theory, with the ions held, on the structure from r²SCAN+rVV10", "program": "dft", "known_error": "In our tests of HSE06 on 19 crystals without moments, the electronic permittivity was typically 2% from the measured one, and at worst 35% too low."}, "notes": ["The indices and the reflectance, at normal incidence, hold well below the gap and above the vibrations, and the polarisability is by Clausius and Mossotti's relation. A single permittivity is a mean over directions, and the single index and the reflectance follow from the mean electronic permittivity. The principal indices are listed lowest first, and the birefringence is their spread.", "Tensors have x along a and y in the plane of a and b, and a Born tensor is that of the atom at its site's listed position, with a row for each direction of the field. An element's sites are numbered in the structure's order.", "The values leave out spin–orbit coupling."], "caution": "Some of these results are doubtful; see the notes after them.", "values": {"electronic_permittivity": 6.54, "refractive_index": 2.56, "principal_refractive_indices": [2.505, 2.573, 2.592], "birefringence": 0.086, "reflectance_below_the_gap": 0.192, "electronic_polarisability_Å3_per_formula_unit": 50.5, "electronic_permittivity_tensor": [[6.45, 0, 0.22], [0, 6.62, 0], [0.22, 0, 6.54]], "born_charges_e": [{"site": "Ba1", "mean": 3.53, "tensor": [[4.43, 0, -0.43], [0, 2.26, 0], [0.25, 0, 3.89]]}, {"site": "Ba2", "mean": 3.02, "tensor": [[3.37, 0, 0.67], [0, 3.01, 0], [0.77, 0, 2.66]]}, {"site": "Ba3", "mean": 2.85, "tensor": [[2.06, 0, -0.49], [0, 3.38, 0], [-0.6, 0, 3.12]]}, {"site": "Ba4", "mean": 3.08, "tensor": [[2.99, 0, -0.45], [0, 2.99, 0], [-0.28, 0, 3.26]]}, {"site": "Ba5", "mean": 2.92, "tensor": [[2.03, 0, -0.49], [0, 3.48, 0], [-0.37, 0, 3.25]]}, {"site": "Ta1", "mean": 6.51, "tensor": [[7.15, 0, 1.67], [0, 5.3, 0], [1.43, 0, 7.09]]}, {"site": "Ta2", "mean": 6.32, "tensor": [[6.44, 0, 1.96], [0, 5.13, 0], [1.95, 0, 7.39]]}, {"site": "Ta3", "mean": 4.8, "tensor": [[4.17, 0, 0.35], [0, 5.12, 0], [0.18, 0, 5.1]]}, {"site": "Ta4", "mean": 5.01, "tensor": [[4.46, 0, -0.39], [0, 5.93, 0], [-0.3, 0, 4.64]]}, {"site": "S1", "mean": -2.47, "tensor": [[-1.62, 0, 0.09], [0, -1.46, 0], [-0.11, 0, -4.32]]}, {"site": "S2", "mean": -2.62, "tensor": [[-3.1, 0, 0.2], [0, -1.53, 0], [0.13, 0, -3.23]]}, {"site": "S3", "mean": -2.47, "tensor": [[-4.24, 0, 1.2], [0, -1.38, 0], [0.47, 0, -1.79]]}, {"site": "S4", "mean": -2.53, "tensor": [[-2.16, 0, -0.13], [0, -1.5, 0], [0.17, 0, -3.91]]}, {"site": "S5", "mean": -2.18, "tensor": [[-2.29, 0.79, 0.04], [0.85, -2.76, -0.49], [-0.15, -0.25, -1.48]]}, {"site": "S6", "mean": -2.49, "tensor": [[-1.51, -0.34, -0.12], [-0.17, -3.42, -1.55], [0.07, -1.39, -2.55]]}, {"site": "S7", "mean": -2.63, "tensor": [[-2.54, -0.66, -0.41], [-0.54, -3.07, 0.5], [-0.53, 0.32, -2.26]]}, {"site": "S8", "mean": -2.59, "tensor": [[-2.14, -0.1, -0.59], [-0.21, -2.93, 0.79], [-0.34, 0.9, -2.69]]}]}, "structure": {"cell": {"a": 11.969, "b": 6.859, "c": 12.598, "beta": 108.95}, "sites": [["Ba", "1a", 0, 0, 0], ["Ba", "2m", 0.0949, 0, 0.365], ["Ba", "2m", 0.4555, 0, 0.3095], ["Ba", "2n", 0.2205, 0.5, 0.6564], ["Ba", "2n", 0.3171, 0.5, 0.0363], ["Ta", "1d", 0.5, 0, 0], ["Ta", "1h", 0.5, 0.5, 0.5], ["Ta", "2m", 0.2292, 0, 0.8276], ["Ta", "2n", 0.2329, 0.5, 0.3235], ["S", "2m", 0.1757, 0, 0.6315], ["S", "2m", 0.3208, 0, 0.0461], ["S", "2n", 0.0764, 0.5, 0.3952], ["S", "2n", 0.4441, 0.5, 0.2991], ["S", "4o", 0.1148, 0.257, 0.8465], ["S", "4o", 0.1871, 0.2479, 0.1977], ["S", "4o", 0.3469, 0.254, 0.4845], ["S", "4o", 0.4086, 0.2421, 0.8541]], "relaxed_in": "r²SCAN+rVV10", "starting_structure": "a measured one from the Crystallography Open Database"}, "ground_state": {"method": "r²SCAN+rVV10", "program": "dft", "energy_above_hull_meV_per_atom": 0, "magnetic_order": "none"}, "notes_on_the_results": {"notes": ["Those differ slightly, which adds to the error of any difference between the runs, and can by itself fail a check.", "The field's k-mesh was a little too coarse. So HSE06's response is corrected by two thirds of the change that r²SCAN shows from that mesh to a converged one, since HSE06's electronic permittivity changed by about that share in our tests. Uncorrected, the mean electronic permittivity is 6.41.", "Where the gap without exact exchange is narrow or closed, as it is here, HSE06's electronic permittivity can be far off.", "The structure's stability wasn't tested in HSE06. In r²SCAN+rVV10 a vibration at Γ is imaginary, at 42i cm⁻¹.", "The remaining notes are on the crystal's structure and ground state.", "At its size, the gap in r²SCAN+rVV10 is typically 20 to 40% too narrow, by our tests, and can be under half the real one."]}, "run_times": {"this_property": ["HSE06 single point (39 atoms, 12 k-points): 63 s on 16 vCPUs (Intel Xeon).", "HSE06 DFPT permittivity and Born charges with their ground state (39 atoms, 12 k-points): 5.8 h on 32 vCPUs (AMD EPYC).", "r²SCAN DFPT permittivity and Born charges with their ground state (39 atoms, 12 k-points): 12 min on 16 vCPUs (Intel Xeon).", "r²SCAN DFPT permittivity and Born charges with their ground state (39 atoms, 32 k-points, further k-points of its own for the field's response): 4.2 min on 16 vCPUs (Intel Xeon).", "Together these used 191 vCPU-hours."]}}